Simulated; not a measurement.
{"formula": "VFe4Ga", "space_group": "C2/m", "property": "Bader charges", "method": {"name": "r²SCAN, with Bader's analysis of the density", "program": "our DFT code", "known_error": "In our tests on over 100 crystals, our DFT code's and VASP's mean charges of an element differed by 0.01 e in the median, and by about 0.3 e at most, in perchlorates, where our DFT code's match a calculation with all the electrons."}, "notes": ["Sites are numbered by element in the order of the structure's list, and are given only where an element's atoms differ by 0.05 e or more.", "A Bader charge is not an oxidation state: in a salt it's usually smaller, and in an alloy it also counts how the atoms share the space.", "Our own script averages the atoms' charges, and gives any maximum of the density on a bond between two like atoms of a non-metal or metalloid to those atoms.", "Electrons between the atoms, as in an electride, count as an atom's unless the density has a maximum there.", "The remaining notes are on the crystal's structure and ground state.", "r²SCAN puts the magnetic metals Cr, Fe and Co too low in energy beside many of their compounds, so one that has been made can seem unstable, most of all where that element is among its competing phases.", "r²SCAN can give a metal moments that are too large, or that the real one lacks, and can choose the wrong order."], "values": {"mean_charges_e": {"V": 0.85, "Fe": -0.17, "Ga": -0.16}, "charges_of_unlike_sites_e": {"Fe1": -0.14, "Fe2": -0.2}, "mean_basin_volumes_Å3": {"V": 10.4, "Fe": 12.4, "Ga": 13.7}}, "structure": {"cell": {"a": 8.955, "b": 2.951, "c": 5.895, "beta": 108.7}, "sites": [["V", "2a", 0, 0, 0], ["Fe", "4i", 0.3259, 0, 0.6697], ["Fe", "4i", 0.3322, 0, 0.1615], ["Ga", "2c", 0, 0, 0.5]], "relaxed_in": "r²SCAN", "starting_structure": "a calculated one from the Alexandria database"}, "ground_state": {"method": "r²SCAN", "program": "our DFT code", "energy_above_hull_meV_per_atom": 46, "magnetic_order": "ferrimagnetic"}, "run_times": {"this_property": ["Our DFT code, r²SCAN single point with Bader charges (6 atoms, 1,152 k-points, spin-polarised): 33 s on 16 vCPUs (AMD EPYC)."]}}